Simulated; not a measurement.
{"formula": "Y5BiSb4", "space_group": "R-3m", "property": "optical response and colour of a metal", "method": {"name": "r²SCAN+rVV10", "program": "dft", "known_error": "In our tests on 21 metals, its reflectance near 633 nm missed the measured one by 4 percentage points in the median, but by 19 to 28 in copper, TiN and AuAl₂, and in an earlier test by 38 in VN."}, "notes": ["The spectrum is that of independent particles, without local fields or spin–orbit coupling. The free electrons' damping isn't calculated, but taken as 0.1 eV. The transitions between bands are smeared by 0.1 eV, and their lifetimes, which would smooth peaks and dips, are left out.", "A reflectance is a flat surface's at normal incidence, and the colour is that of its mirror reflection in daylight. They and ε are means over polarisations. The film is free-standing and has that mean ε, and the sunlight is AM1.5G. The sphere is far smaller than the wavelength, and a value for a range is a mean over photon energy.", "The lowest plasmon is taken as the first energy at which ε₁ rises through zero with an ε₂ under 2, or under 5 if that zero is sharp. The strongest peak of energy loss can lie far higher. Over 8 eV ε₁ often grazes zero, so the plasmon can be many eV wide, and another zero could have counted. Its energy hasn't been tested against measurement."], "values": {"unscreened_plasma_energy_of_free_electrons_eV": 2.2, "least_unscreened_plasma_energy_over_polarisations_eV": 2.11, "polarisation_of_plasmon_and_onset": "none, as they are those of the mean ε", "lowest_plasmon_eV": 14.96, "interband_onset_eV": null, "reflectance_percent": {"450 nm": 39, "550 nm": 39, "633 nm": 39, "650 nm": 40}, "permittivity_at_633_nm": {"ε1": 8.5, "ε2": 12}, "interband_ε2": {"0.5 eV": 3.3, "0.75 eV": 0.91, "1 eV": 8.6, "1.25 eV": 14, "1.5 eV": 14, "2 eV": 12, "3 eV": 11, "5 eV": 10}, "colour_CIELAB": {"L*": 69, "a*": 0, "b*": 0, "C*": 0}, "sunlight_absorbed_by_an_opaque_piece_percent": 60, "daylight_through_a_10_nm_film_percent": 35, "width_of_hyperbolic_range_eV": 0.0, "absorption_of_a_small_sphere_in_water_um2_per_um3": {"400 to 700 nm": 12, "700 to 1350 nm": 4.4}, "mean_interband_ε2_from_800_to_2500_nm": 8.4}, "structure": {"cell": {"a": 4.387, "c": 53.75}, "sites": [["Y", "3a", 0, 0, 0], ["Y", "6c", 0, 0, 0.2011], ["Y", "6c", 0, 0, 0.3994], ["Bi", "3b", 0, 0, 0.5], ["Sb", "6c", 0, 0, 0.0994], ["Sb", "6c", 0, 0, 0.3002]], "relaxed_in": "r²SCAN+rVV10", "starting_structure": "a guess, made by putting other elements into another crystal's structure, and relaxing or resizing it with learned potentials"}, "ground_state": {"method": "r²SCAN+rVV10", "program": "dft", "energy_above_hull_meV_per_atom": 0, "magnetic_order": "none"}, "notes_on_the_results": {"notes": ["The free electrons' plasma energy is 2.20 eV (2.2 across c and 2.1 along c). The mean ε₁ first rises through zero at 0.56 eV, but with an ε₂ of 4.8 that is too damped to count as a plasmon. With such a loss a zero counts only if its width is under a fifth of its energy, and this one's width is 0.14 eV, which depends on the assumed damping. The lowest zero that is sharp, or has little loss, is the plasmon at 14.96 eV.", "Up to 8 eV, the mean ε₂ of the transitions between bands has local peaks of 14 at 1.3 eV and 8.9 at 6.9 eV. It is already over 1 at 0.3 eV, the lowest energy that is looked at, so no onset is given. A clear window, in which it stays under 1 just above the plasmon, is looked for only where the plasmon lies under 5 eV.", "Between 0.5 and 5 eV, a small sphere of it in water absorbs with its most prominent peak at 0.53 eV, where its cross-section for each volume is 9.4 μm² per μm³ and ε is −2.2 + 5.5i. By 5 eV that cross-section has risen further, to 51. The sphere's plasmon needs ε₁ near −3.5 and a small ε₂."]}, "run_times": {"this_property": ["r²SCAN+rVV10 single point with independent-particle optics (10 atoms, 200 k-points, 172 bands, k·p interpolation between the k-points): 2.0 min on 4 vCPUs (AMD EPYC)."]}}